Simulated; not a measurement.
{"formula": "V2FeGe", "space_group": "P2_1/m", "property": "electric field gradients and quadrupole couplings", "method": {"name": "r²SCAN", "program": "dft", "known_error": "In our tests on 74 crystals, none a known magnet or with a U, 83 quadrupole couplings lay typically 10% from the measured ones, but small ones can be far off, and in four salts with nearly degenerate d orbitals Fe's Mössbauer splittings were mostly 1.6 to 3 times too large."}, "notes": ["The gradients are for atoms at rest. Vzz is the tensor's principal value of largest size. A coupling is the size of eQVzz/h, for the isotope's tabulated quadrupole moment Q (Stone, IAEA, INDC(NDS)-0833, 2021). A site's number counts its element's sites in the structure's order.", "The gradients are those of the magnetic state, whose order, uneven filling of the orbitals or slight distortion can give a site a gradient or an asymmetry that the structure's symmetry forbids. Where it makes a site's atoms differ, the largest is given. An NQR line leaves out the hyperfine field of that order, which would split it.", "The remaining notes are on the crystal's structure and ground state.", "r²SCAN puts the magnetic metals Cr, Fe and Co too low in energy beside many of their compounds, so one that has been made can seem unstable, most of all where that element is among its competing phases.", "r²SCAN can give a metal moments that are too large, or that the real one lacks, and can choose the wrong order."], "caution": "Some of these results are doubtful; see the notes after them.", "structure": {"cell": {"a": 5.133, "b": 4.252, "c": 5.261, "beta": 115.26}, "sites": [["V", "2e", 0.1393, 0.25, 0.3705], ["V", "2e", 0.158, 0.25, 0.8677], ["Fe", "2e", 0.665, 0.25, 0.3499], ["Ge", "2e", 0.6487, 0.25, 0.8322]], "relaxed_in": "r²SCAN", "starting_structure": "a calculated one from the Alexandria database"}, "values": {"sites": {"V1": {"Vzz_1e21_V_per_m2": 2.7, "asymmetry": 0.34, "Vzz_axis": "at 40° to its shortest bond (to Fe)", "isotope": "51V", "quadrupole_coupling_size_MHz": 3.39, "highest_NQR_line_MHz": 0.719}, "V2": {"Vzz_1e21_V_per_m2": -3.43, "asymmetry": 0.75, "Vzz_axis": "at 85° to its shortest bond (to Ge)", "isotope": "51V", "quadrupole_coupling_size_MHz": 4.31, "highest_NQR_line_MHz": 0.868}, "Fe": {"Vzz_1e21_V_per_m2": -2.74, "asymmetry": 0.91}, "Ge": {"Vzz_1e21_V_per_m2": 4.08, "asymmetry": 0.55, "isotope": "73Ge", "quadrupole_coupling_size_MHz": 19.3, "highest_NQR_line_MHz": 3.14}}}, "ground_state": {"method": "r²SCAN", "program": "dft", "energy_above_hull_meV_per_atom": 69, "magnetic_order": "ferrimagnetic"}, "notes_on_the_results": {"notes": ["By Löwdin's projections, V1's d orbitals hold 4.00 electrons, and dxy + dx²−y² − (dxz + dyz)/2 − dz² is +0.13, with z along the axis of Vzz; V2's d orbitals hold 4.08 electrons, and dxy + dx²−y² − (dxz + dyz)/2 − dz² is −0.14, with z along the axis of Vzz. These counts move charge from anions to cations, so they compare only between sites with like neighbours, and to about 0.03 electron. A positive imbalance makes Vzz more positive, but uneven p orbitals, which aren't counted, often outweigh it.", "At Fe and Ge, a coarser mesh of k-points may change the gradient by up to a quarter, or by 0.04 × 10²¹ V/m² where it is small.", "Where the asymmetry is near 1, Vzz's sign and axis say little."]}, "run_times": {"this_property": ["r²SCAN single point with electric field gradients, 2 runs (8 atoms, spin-polarised): 3.6 min (2,028 k-points) and 4.7 min (3,900 k-points) on 16 vCPUs (Intel Xeon).", "r²SCAN single point (8 atoms, 840 k-points, spin-polarised): 96 s on 16 vCPUs (Intel Xeon).", "Together these used 2.7 vCPU-hours."]}}